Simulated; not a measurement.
{"formula": "CrNiB3", "space_group": "Cmcm", "property": "magnetic moments under pressure", "method": {"name": "r²SCAN, from cells of slightly less and more volume with the shape and atoms relaxed, at 0 K", "program": "dft", "known_error": "In our tests of r²SCAN on three strongly magnetic metals, the net moment's fall with pressure was within 12% of the measured one in two of them, but three times too small in YFe₂, and in 29 crystals whose d ln m/d ln V was 1 or more, another meta-GGA found no magnetic order in half, and typically differed by a factor of two in the rest."}, "notes": ["The remaining notes are on the crystal's structure and ground state.", "r²SCAN puts the magnetic metals Cr, Fe and Co too low in energy beside many of their compounds, so one that has been made can seem unstable, most of all where that element is among its competing phases.", "r²SCAN can give a metal moments that are too large, or that the real one lacks, and can choose the wrong order."], "structure": {"cell": {"a": 3.032, "b": 17.439, "c": 2.959}, "sites": [["Cr", "4c", 0, 0.0719, 0.25], ["Ni", "4c", 0, 0.7932, 0.25], ["B", "4c", 0, 0.3778, 0.25], ["B", "4c", 0, 0.4751, 0.25], ["B", "4c", 0, 0.6744, 0.25]], "relaxed_in": "r²SCAN", "starting_structure": "a calculated one, made by putting other elements into a structure from the Materials Project or the Crystallography Open Database and relaxing it with the learned potential PET-OMat"}, "values": {"log_moment_slope_with_log_volume": 1.84, "hydrostatic_bulk_modulus_GPa": 253}, "ground_state": {"method": "r²SCAN", "program": "dft", "energy_above_hull_meV_per_atom": 6, "magnetic_order": "antiferromagnetic"}, "notes_on_the_results": {"notes": ["With 2% less and more volume (steps of 0.02 in ln V), and the shape and atoms relaxed, in the same magnetic order, the pressure changes by +5.29 and −4.82 GPa, which is a bulk modulus of 253 GPa. Each 1% of volume changes a by 0.44%, b by 0.29% and c by 0.27%.", "The integral of the spin density's size, which is 0.45 μB per atom, changes by −3.61% when squeezed and by +3.77% when stretched, so d ln m/d ln V is 1.84."]}, "run_times": {"this_property": ["r²SCAN relaxation in a fixed cell, 6 runs (20 atoms, 528 k-points, spin-polarised): from 20 s (2 steps) to 50 s (3 steps) on 16 vCPUs, summing to 3.2 min."]}}